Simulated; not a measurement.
{"formula": "PtTiSe4", "space_group": "P2/m", "property": "spin–orbit splittings at the band edges", "method": {"name": "r²SCAN with spin–orbit coupling", "program": "dft", "known_error": "In our tests on 11 semiconductors with no atom heavier than tellurium, r²SCAN's split-off energies were typically 5% under the measured ones (in Carrier and Wei, arXiv:cond-mat/0403409), while its gaps are usually too narrow, and its spin splittings have had only one test against measurement (Sakano et al., arXiv:1205.3005)."}, "notes": ["The bands, and so the gap, were made self-consistent with spin–orbit coupling, with no atom moved."], "caution": "The crystal's structure or ground state is in some doubt; see the notes after the results.", "structure": {"cell": {"a": 6.111, "b": 3.64, "c": 5.97, "beta": 91.2}, "sites": [["Pt", "1a", 0, 0, 0], ["Ti", "1e", 0.5, 0.5, 0], ["Se", "2m", 0.3298, 0, 0.7473], ["Se", "2n", 0.1617, 0.5, 0.2431]], "relaxed_in": "r²SCAN+rVV10", "starting_structure": "a calculated one from the Alexandria database"}, "values": {"r²SCAN_gap_without_the_coupling_eV": 0.11, "r²SCAN_gap_with_the_coupling_eV": 0.0}, "ground_state": {"method": "r²SCAN+rVV10", "program": "dft", "energy_above_hull_meV_per_atom": 77, "magnetic_order": "none"}, "notes_on_the_results": {"notes": ["With the coupling any gap is under 0.05 eV in this functional, so there are no band edges to tell of.", "HSE06 with the coupling keeps a gap, of 0.37 eV.", "The remaining notes are on the crystal's structure and ground state.", "In r²SCAN+rVV10, a gap as narrow as this crystal's is often half the real one, or less.", "Spin–orbit coupling takes the ground state's density of states at the Fermi level from 0.00 to 0.04 per eV per atom."]}, "run_times": {"this_property": ["r²SCAN single point, 2 runs (6 atoms): 7 s (72 k-points) and 19 s (294 k-points) on 4 vCPUs (Intel Xeon).", "r²SCAN single point with band energies (6 atoms, 160 k-points, bands at 286 k-points): 8 s on 16 vCPUs (Intel Xeon).", "r²SCAN single point with band energies, 2 runs (6 atoms, 160 k-points): 9 s (bands at 30 k-points) and 13 s (bands at 60 k-points) on 4 vCPUs (Intel Xeon).", "r²SCAN+SOC single point with band energies (6 atoms, 120 k-points, with a search for the band edges over many further k-points): 11 s on 16 vCPUs (Intel Xeon).", "Together these used 8.3 vCPU-minutes."]}}